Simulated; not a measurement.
{"formula": "Ba5In2As6", "space_group": "Pbam", "property": "refractive index and optical absorption", "method": {"name": "r²SCAN+rVV10 by independent particles, moved to HSE06's gap, without excitons, local fields, phonons or spin–orbit coupling", "program": "dft", "known_error": "In our tests on 54 crystals with direct gaps over 1.2 eV, it missed the refractive index measured below the gap by 3% on average, while Abbe numbers were about a quarter too high, and absorption near the edge was often only half the measured."}, "notes": ["Coordinates of k are in the reciprocal axes of the conventional cell."], "caution": "Some of these results are doubtful; see the notes after them.", "structure": {"cell": {"a": 12.726, "b": 14.512, "c": 4.514}, "sites": [["Ba", "2a", 0, 0, 0], ["Ba", "4g", 0.084, 0.2558, 0], ["Ba", "4g", 0.1748, 0.5134, 0], ["In", "4h", 0.1755, 0.7123, 0.5], ["As", "4g", 0.1624, 0.8146, 0], ["As", "4h", 0.0107, 0.4143, 0.5], ["As", "4h", 0.1575, 0.1012, 0.5]], "relaxed_in": "r²SCAN+rVV10", "starting_structure": "a calculated one from the Alexandria database"}, "values": {"refractive_index_at_long_wavelengths": 3.2, "electronic_permittivity": 10.2, "refractive_index_at_589_nm": 3.39, "refractive_index_at_589_nm_by_polarisation": {"along a": 3.3, "along b": 3.57, "along c": 3.29}, "birefringence_at_long_wavelengths": 0.184, "birefringence_at_589_nm": 0.279, "abbe_number": null, "onset_of_direct_absorption_at_1_per_μm_eV": 1.15, "onset_above_band_gap_eV": 0.57, "onset_of_direct_absorption_at_10_per_μm_eV": 1.79, "direct_absorption_at_589_nm_per_μm": 23, "efficiency_of_an_ideal_solar_cell_0.5_μm_thick_by_direct_absorption_percent": 13.1}, "ground_state": {"method": "r²SCAN+rVV10", "program": "dft", "energy_above_hull_meV_per_atom": 4, "magnetic_order": "none"}, "notes_on_the_results": {"notes": ["Every transition is moved up by 0.33 eV, which makes the least direct gap 0.58 eV, as in HSE06. That is also its band gap.", "The transition across r²SCAN+rVV10's least direct gap, at a point near k = (0, 0.4, 0), is weak: its Kane energy 2|p|²/m is 0.03 eV, as a mean over polarisations (0.00 along a, 0.00 along b and 0.10 along c). That is summed over the 2 transitions within about 0.03 eV of the lowest. The first transition at that point whose mean Kane energy is 1 eV or more lies 0.93 eV higher.", "Direct absorption that is under 1 per μm, but can still matter in a thick piece, begins at the least direct gap of 0.58 eV.", "The polarisations' onsets lie close together: their spread, from where one reaches 1 per μm to where all do, is 0.05 eV.", "Up to 8 eV, the mean ε₂, smoothed, has peaks of 7.5 at 2.0 eV, 12 at 3.4 eV and 12 at 4.4 eV.", "Light of 589 nm lies above the direct gap, so the index there is the real part of a complex one, which we haven't tested and which can change fast with the wavelength. The mean index doesn't rise from 656 nm to 486, where it is 3.89 and 3.51, so it has no Abbe number.", "Sunlight (AM1.5G) offers 63.2 mA/cm² above the band gap of 0.58 eV, of which a film 500 nm thick on a mirror, with no reflection at its front, absorbs 46.5. With only the radiative loss of a perfect absorber with that gap, a film's efficiency would be 13.1%. That is as uncertain as the absorption near the edge.", "The shift exceeds the gap that it corrects, so the strength of the absorption near the edge is uncertain. Local fields, which are strong in a molecule or a molecular ion, would lower the index most along its bonds, and can halve the birefringence.", "The onsets share the error of HSE06's gap. In our tests on 27 semiconductors to which it gave under 1 eV, HSE06 missed the measured gap by 0.2 eV on average.", "The remaining notes are on the crystal's structure and ground state.", "In r²SCAN+rVV10, a gap as narrow as this crystal's is often half the real one, or less."]}, "run_times": {"this_property": ["HSE06 single point with band energies, 3 runs (26 atoms, 10 k-points): from 4.8 min (bands at 4 k-points) to 7.1 min (bands at 9 k-points) on 32 vCPUs (Intel Xeon), summing to 18 min.", "r²SCAN+rVV10 single point with independent-particle optics, 2 runs (26 atoms, 40 k-points): 28 s (1 k-point for the optics, 84 empty bands) and 16 min (194 empty bands) on 16 vCPUs (AMD EPYC).", "Together these used 14 vCPU-hours."]}}